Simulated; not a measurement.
{"formula": "YPdSi2", "space_group": "Pnma", "property": "relaxed structure and formation energy", "method": {"name": "r²SCAN", "program": "dft", "known_error": "On alloys and other crystals with few anions or none in our tests, it missed measured formation enthalpies by 0.05 eV per atom and volumes by 1.5% on average. Its competing phases and elements may have used any of our builds. Put on one zero, their energies agreed within 0.13 meV per atom in nine of ten, but about one magnetic run in fifty ended in another state."}, "notes": ["A learned potential took the relaxation's first steps, and DFT finished it. No distortion of lower symmetry was looked for, except any that an order of spins or orbitals brings, so the crystal may be unstable against one.", "The hull is built from a list of measured and predicted phases of these elements, in the same method. Most of those were relaxed by a learned potential and then loosely by DFT, which in a few left the potential's cell as it was.", "In our tests the cohesive energies of 22 transition metals missed by 0.4 eV per atom on average, and a compound carries its elements' errors in proportion.", "The states at the Fermi level are averaged over about 0.1 eV.", "A label such as Si1 counts that element's sites, in the structure's order.", "The formation energy is relative to hcp Y (ferromagnetic in r²SCAN, unlike the real metal; the moments lower that metal by about 40 meV per Y atom), fcc Pd (ferromagnetic in r²SCAN, unlike the real metal; the moments lower that metal by about 10 meV per Pd atom) and diamond Si."], "values": {"formation_energy_eV_per_atom": -0.893, "energy_above_hull_meV_per_atom": 0, "cohesive_energy_eV_per_atom": 5.28, "band_gap_eV": 0.0, "states_at_fermi_level_per_eV_per_atom": 0.3, "unenhanced_sommerfeld_coefficient_mJ_per_K2_per_mol_of_atoms": 0.71, "density_g_per_cm3": 5.91, "volume_Å3_per_atom": 17.66, "magnetic_order": "none", "dimensions_of_bonding": 3, "is_polar": false, "nearest_neighbours_Å": {"Pd–Si": 2.37, "Si–Si": 2.39, "Y–Si": 2.96}, "neighbours": {"Y": "9 Si at 2.96 to 3.10 Å and 4 Pd (2 at 3.26 and 2 at 3.35 Å)", "Pd": "5 Si at 2.37 to 2.56 Å, 2 Pd at 3.06 Å and 4 Y (2 at 3.26 and 2 at 3.35 Å)", "Si1": "2 Pd at 2.37 and 2.50 Å, 2 Si at 2.39 Å and 5 Y (2 at 2.96, 1 at 3.09 and 2 at 3.10 Å)", "Si2": "2 Si at 2.39 Å, 3 Pd (1 at 2.44 and 2 at 2.56 Å) and 4 Y (2 at 2.98, 1 at 3.07 and 1 at 3.08 Å)"}, "shortest_distances_of_other_pairs_Å": {"Y–Y": 3.82}, "lowest_mixture_of_other_formulas": [{"formula": "Y2PdSi3", "space_group": "P6/mmm", "share_of_atoms": 0.5, "formation_energy_eV_per_atom": -0.963, "structure_is_from": "the Materials Project"}, {"formula": "YPd2Si2", "space_group": "I4/mmm", "share_of_atoms": 0.417, "formation_energy_eV_per_atom": -0.976, "structure_is_from": "the Materials Project"}, {"formula": "Si", "share_of_atoms": 0.083}], "energy_above_that_mixture_meV_per_atom": -5}, "structure": {"cell": {"a": 7.206, "b": 3.913, "c": 10.024}, "sites": [["Y", "4c", 0.1372, 0.25, 0.1302], ["Pd", "4c", 0.0013, 0.25, 0.6176], ["Si", "4c", 0.1647, 0.25, 0.823], ["Si", "4c", 0.2186, 0.25, 0.4311]], "relaxed_in": "r²SCAN", "before_relaxation": {"source": "a guess, made by putting other elements into another crystal's structure, and relaxing or resizing it with learned potentials", "space_group": "Pnma", "cell": {"a": 7.241, "b": 3.888, "c": 10.079}, "sites": [["Y", "4c", 0.1342, 0.25, 0.1302], ["Pd", "4c", 0.0037, 0.25, 0.6185], ["Si", "4c", 0.1678, 0.25, 0.8222], ["Si", "4c", 0.2143, 0.25, 0.4322]]}}, "notes_on_the_results": {"notes": ["Another structure of this formula, one built by analogy with a form of YNiSi₂, in space group Cmcm, lies 42 meV per atom above the crystal.", "The relaxed crystal is itself among the listed phases, one built by analogy with a form of LiCeSi₂.", "No lower state came from starting with parallel spins."]}, "run_times": {"relaxation_and_ground_state": ["The learned potential PET-MAD, first guess at the structure, which DFT may not use (16 atoms): 15 s on 4 vCPUs (AMD EPYC).", "r²SCAN single point, 2 runs (16 atoms): 12 s (120 k-points, light settings) and 20 s (36 k-points, spin-polarised) on 4 vCPUs (AMD EPYC).", "r²SCAN single point, 3 runs (16 atoms): from 7 s to 13 s (both of those: 120 k-points, spin-polarised, light settings) on 16 vCPUs (AMD EPYC), summing to 33 s.", "r²SCAN relaxation, 2 runs (16 atoms): 18 s (144 k-points, 6 steps) and 19 s (336 k-points, 4 steps) on 16 vCPUs (AMD EPYC).", "r²SCAN single point with band energies (16 atoms, 168 k-points, bands at 167 k-points): 14 s on 16 vCPUs (AMD EPYC).", "Together these used 26 vCPU-minutes."]}}